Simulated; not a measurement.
{"formula": "Sn2TaNbS4", "space_group": "P-6m2", "property": "relaxed structure and formation energy", "method": {"name": "r²SCAN", "program": "dft", "known_error": "On compounds other than oxides and halides in our tests, it missed measured formation enthalpies by 0.06 eV per atom and volumes by 1.6% on average. Its competing phases and elements may have used one too. Put on one zero, their energies agreed within 0.13 meV per atom in nine of ten, but about one magnetic run in fifty ended in another state."}, "notes": ["A learned potential took the relaxation's first steps, and DFT finished it. No distortion of lower symmetry was looked for, except any that an order of spins or orbitals brings, so the crystal may be unstable against one.", "The values with spin–orbit coupling rest on a further run, with no atom moved. All the others leave it out.", "The hull is built from a list of measured and predicted phases of these elements, in the same method. Most of those were relaxed by a learned potential and then loosely by DFT, which in a few left the potential's cell as it was.", "In our tests the cohesive energies of 22 transition metals missed by 0.4 eV per atom on average, and a compound carries its elements' errors in proportion.", "The states at the Fermi level are averaged over about 0.1 eV.", "A label such as S1 counts that element's sites, in the structure's order.", "Our list of phases has no other structure of this formula, so none was compared."], "structure": {"cell": {"a": 3.337, "c": 17.469}, "sites": [["Sn", "2g", 0, 0, 0.2515], ["Ta", "1c", "1/3", "2/3", 0], ["Nb", "1f", "2/3", "1/3", 0.5], ["S", "2g", 0, 0, 0.0885], ["S", "2g", 0, 0, 0.4111]], "relaxed_in": "r²SCAN", "before_relaxation": {"source": "a calculated one from the Open Quantum Materials Database", "space_group": "P-6m2", "cell": {"a": 3.339, "c": 17.584}, "sites": [["Sn", "2g", 0, 0, 0.2507], ["Ta", "1c", "1/3", "2/3", 0], ["Nb", "1f", "2/3", "1/3", 0.5], ["S", "2g", 0, 0, 0.0885], ["S", "2g", 0, 0, 0.4107]]}}, "values": {"formation_energy_eV_per_atom": -0.965, "energy_above_hull_meV_per_atom": 1, "cohesive_energy_eV_per_atom": 5.06, "band_gap_eV": 0.0, "states_at_fermi_level_per_eV_per_atom": 0.27, "unenhanced_sommerfeld_coefficient_mJ_per_K2_per_mol_of_atoms": 0.63, "density_g_per_cm3": 6.3, "volume_Å3_per_atom": 21.05, "magnetic_order": "none", "formation_energy_with_spin_orbit_eV_per_atom": -0.96, "band_gap_with_spin_orbit_eV": 0.0, "states_at_fermi_level_with_spin_orbit_per_eV_per_atom": 0.29, "dimensions_of_bonding": 3, "is_polar": false, "nearest_neighbours_Å": {"Nb–S": 2.47, "Ta–S": 2.47, "Sn–S": 2.79}, "neighbours": {"Sn": "2 S at 2.79 and 2.85 Å (180° apart) and 6 Sn at 3.34 Å", "Ta": "6 S at 2.47 Å and 6 Ta at 3.34 Å [TaS₆ trigonal prism]", "Nb": "6 S at 2.47 Å and 6 Nb at 3.34 Å [NbS₆ trigonal prism]", "S1": "3 Ta at 2.47 Å and 1 Sn at 2.85 Å", "S2": "3 Nb at 2.47 Å and 1 Sn at 2.79 Å"}, "lowest_mixture_of_other_formulas": [{"formula": "SnNbS2", "space_group": "P6_3/mmc", "share_of_atoms": 0.5, "formation_energy_eV_per_atom": -0.985, "structure_is_from": "the Materials Project"}, {"formula": "SnTa3S6", "space_group": "P6_3/mcm", "share_of_atoms": 0.417, "formation_energy_eV_per_atom": -1.137, "structure_is_from": "the Materials Project"}, {"formula": "Sn", "share_of_atoms": 0.083}], "energy_above_that_mixture_meV_per_atom": 1}, "notes_on_the_results": {"notes": ["Through its 6 S, Ta shares edges with 6 Ta. Through its 6 S, Nb shares edges with 6 Nb. That count leaves out Sn.", "The formation energy is relative to grey Sn, bcc Ta, bcc Nb and orthorhombic S₈.", "No lower state came from starting with parallel spins. The first, coarse run had moments, which died in the relaxation."]}, "run_times": {"relaxation_and_ground_state": ["The learned potential PET-MAD, first guess at the structure, which DFT may not use (8 atoms): 14 s on 4 vCPUs (AMD EPYC).", "r²SCAN single point, 5 runs (8 atoms): from 11 s (242 k-points, light settings) to 17 s (242 k-points, spin-polarised, light settings) on 4 vCPUs (AMD EPYC), summing to 76 s.", "r²SCAN relaxation, 3 runs (8 atoms, 5 steps): from 10 s (675 k-points) to 16 s (363 k-points, spin-polarised) on 16 vCPUs (AMD EPYC), summing to 41 s.", "r²SCAN single point with band energies (8 atoms, 432 k-points, bands at 138 k-points): 19 s on 16 vCPUs (AMD EPYC).", "r²SCAN single point with density of states (8 atoms, 162 k-points, 1,296-point k-mesh for the density of states): 18 s on 4 vCPUs (AMD EPYC).", "r²SCAN+SOC single point with density of states (8 atoms, 162 k-points, 1,296-point k-mesh for the density of states): 21 s on 16 vCPUs (AMD EPYC).", "Together these used 29 vCPU-minutes."]}}